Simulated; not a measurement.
{"formula": "BaPd5Ag7", "space_group": "Imm2", "property": "relaxed structure and formation energy", "method": {"name": "r²SCAN", "program": "dft", "known_error": "On alloys and other crystals with few anions or none in our tests, it missed measured formation enthalpies by 0.05 eV per atom and volumes by 1.5% on average. Its competing phases and elements may have used any of our builds. Put on one zero, their energies agreed within 0.13 meV per atom in nine of ten, but about one magnetic run in fifty ended in another state."}, "notes": ["A learned potential took the relaxation's first steps, and DFT finished it. No distortion of lower symmetry was looked for, except any that an order of spins or orbitals brings, so the crystal may be unstable against one.", "The hull is built from a list of measured and predicted phases of these elements, in the same method. Most of those were relaxed by a learned potential and then loosely by DFT, which in a few left the potential's cell as it was.", "In our tests the cohesive energies of 22 transition metals missed by 0.4 eV per atom on average, and a compound carries its elements' errors in proportion.", "The states at the Fermi level are averaged over about 0.1 eV.", "A label such as Pd1 counts that element's sites, in the structure's order.", "The formation energy is relative to bcc Ba, fcc Pd (ferromagnetic in r²SCAN, unlike the real metal; the moments lower that metal by about 10 meV per Pd atom) and fcc Ag.", "Our list of phases has no other structure of this formula, so none was compared."], "values": {"formation_energy_eV_per_atom": -0.19, "energy_above_hull_meV_per_atom": 25, "cohesive_energy_eV_per_atom": 3.47, "band_gap_eV": 0.0, "states_at_fermi_level_per_eV_per_atom": 0.3, "unenhanced_sommerfeld_coefficient_mJ_per_K2_per_mol_of_atoms": 0.71, "density_g_per_cm3": 9.86, "volume_Å3_per_atom": 18.45, "magnetic_order": "none", "dimensions_of_bonding": 3, "is_polar": true, "nearest_neighbours_Å": {"Pd–Pd": 2.71, "Pd–Ag": 2.72, "Ag–Ag": 2.76, "Ba–Ag": 3.25}, "neighbours": {"Ba": "10 Ag at 3.25 to 3.50 Å and 10 Pd (2 at 3.42, 4 at 3.54 and 4 at 3.64 Å)", "Pd1": "4 Pd at 2.72 Å, 6 Ag (2 at 2.88, 2 at 2.96 and 2 at 3.01 Å) and 2 Ba at 3.42 Å [distorted icosahedron]", "Pd2": "3 Pd (1 at 2.71 and 2 at 2.72 Å), 7 Ag at 2.72 to 2.90 Å and 2 Ba at 3.54 and 3.64 Å [icosahedron]", "Ag1": "9 Ag (5 at 2.80 to 2.95 and 4 at 3.37 Å), 4 Pd at 2.88 Å and 1 Ba at 3.34 Å", "Ag2": "7 Ag (1 at 2.80, 2 at 2.93 and 4 at 3.33 Å), 6 Pd (4 at 2.88 and 2 at 2.96 Å) and 1 Ba at 3.25 Å", "Ag3": "4 Pd at 2.73 Å, 6 Ag (2 at 2.92, 2 at 2.94 and 2 at 3.02 Å) and 2 Ba at 3.50 Å [distorted icosahedron]", "Ag4": "5 Pd (2 at 2.72, 2 at 2.73 and 1 at 3.01 Å), 5 Ag at 2.93 to 3.02 Å and 2 Ba at 3.45 Å [distorted icosahedron]", "Ag5": "8 Ag (4 at 2.76 to 2.97 and 4 at 3.33 to 3.37 Å), 5 Pd (2 at 2.86, 1 at 2.88 and 2 at 2.90 Å) and 1 Ba at 3.33 Å"}, "lowest_mixture_of_other_formulas": [{"formula": "PdAg3", "space_group": "P4/mmm", "share_of_atoms": 0.527, "formation_energy_eV_per_atom": -0.075, "structure_is_by_analogy": true}, {"formula": "Ba3Pd7Ag2", "space_group": "R-3m", "share_of_atoms": 0.308, "formation_energy_eV_per_atom": -0.526, "structure_is_from": "Alexandria"}, {"formula": "Pd4Ag5", "space_group": "C2/m", "share_of_atoms": 0.165, "formation_energy_eV_per_atom": -0.076, "structure_is_from": "Alexandria"}], "energy_above_that_mixture_meV_per_atom": 25}, "structure": {"cell": {"a": 5.433, "b": 9.408, "c": 9.387}, "sites": [["Ba", "2a", 0, 0, 0], ["Pd", "2b", 0, 0.5, 0.2783], ["Pd", "8e", 0.2498, 0.2492, 0.757], ["Ag", "2a", 0, 0, 0.3558], ["Ag", "2a", 0, 0, 0.6539], ["Ag", "2b", 0, 0.5, 0.7354], ["Ag", "4d", 0, 0.2748, 0.5063], ["Ag", "4d", 0, 0.3534, 0.0094]], "relaxed_in": "r²SCAN", "before_relaxation": {"source": "a calculated one from the Alexandria database", "space_group": "Imm2", "cell": {"a": 5.512, "b": 9.486, "c": 9.493}, "sites": [["Ba", "2a", 0, 0, 0], ["Pd", "2b", 0, 0.5, 0.277], ["Pd", "8e", 0.2497, 0.2485, 0.7564], ["Ag", "2a", 0, 0, 0.3547], ["Ag", "2a", 0, 0, 0.6538], ["Ag", "2b", 0, 0.5, 0.7342], ["Ag", "4d", 0, 0.2762, 0.5057], ["Ag", "4d", 0, 0.3528, 0.0082]]}}, "notes_on_the_results": {"notes": ["The relaxed crystal is itself among the listed phases, one from Alexandria.", "No lower state came from starting with parallel spins."]}, "run_times": {"relaxation_and_ground_state": ["The learned potential PET-MAD, first guess at the structure, which DFT may not use (13 atoms): 15 s on 4 vCPUs (Intel Xeon).", "r²SCAN single point, 2 runs (13 atoms): 19 s (160 k-points, light settings) and 20 s (45 k-points, spin-polarised) on 4 vCPUs (AMD EPYC).", "r²SCAN single point, 3 runs (13 atoms): from 14 s to 20 s (both of those: 160 k-points, spin-polarised, light settings) on 16 vCPUs, summing to 50 s.", "r²SCAN relaxation (13 atoms, 160 k-points, 4 steps): 14 s on 16 vCPUs (AMD EPYC).", "r²SCAN single point with band energies (13 atoms, 180 k-points, bands at 145 k-points): 27 s on 16 vCPUs (AMD EPYC).", "Together these used 28 vCPU-minutes."]}}